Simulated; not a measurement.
{"formula": "Bi3SbTe6", "space_group": "R-3m", "property": "a dopant's or impurity's charge states, levels and formation energy", "of": {"defect": "S on Te's site", "site": ["Te", "6c", 0, 0, 0.2124]}, "series": ["Guests on Te's site in Bi3SbTe6 (R-3m)", "S on Te's site in different crystals"], "results": {"r²SCAN+rVV10": {"method": {"name": "r²SCAN+rVV10 supercell at one k-point, searched from several starting structures in PBEsol, corrected for its size, and set against HSE06's band edges, with the energies of the states that are stable or nearly so from a larger supercell of 120 atoms at four k-points", "program": "VASP 6.6.1 for the supercells and the alignment of the band edges, and our DFT code for the host's permittivities, gap in HSE06 and competing phases, with our own scripts for the search, the relaxations and the size correction", "known_error": "As it's run here, against 16 measured levels of s and p elements on a site (12 in Si or Ge), this method was 0.09 eV off on average, or 7% of the gap (34% at worst), where guessing mid-gap is 31% off. That passed our mark. It gave no value for 2 more. For impurities of all sorts it missed our pass mark in Ge, since it lacked over a fifth of the levels and it often mistook the change from one guest to another: 29 levels were 24% of the gap off on average, and mostly too high. The tests of the method as it's run here weren't blind: the calculation, and our rules for which values count, were refined after results on those cases had been seen, though nothing was fitted to them. Formation energies were checked only for 8 interstitial 3d metals in Si, and were 0.43 eV (16%) from measured ones on average, and mostly too low.", "formation_energies": "They are VASP's, all lowered by 0.01 eV, which is our DFT code's difference from it on single points at a charge of 0, each with its own elements. That is because VASP's PAW files here are lighter."}, "values": {"host_band_gap_in_HSE06_eV": 0.7, "stable_charges": [0], "transition_levels": [], "formation_energy_with_fermi_level_at_valence_band_top_eV": {"0": 0.34}, "formation_energy_with_fermi_level_in_mid_gap_eV": 0.34, "growth_for_these_energies": {"favours_the_defect": "most", "chemical_potentials_from_elements_at_0_K_eV": {"S": -0.35, "Te": 0.0}, "in_equilibrium_with": ["solid Bi₂Te₃ from the Materials Project", "solid Bi₂Te₂S from the Materials Project"]}}, "bader_charges": {"method": "Bader's partition of r²SCAN+rVV10's density in our DFT code, on VASP's structures and spins, in units of e. They are usually much smaller than formal charges.", "by_the_cell's_charge": {"0": {"guest": -0.82, "atom_that_it_replaces": -0.43, "nearest_neighbours": [{"element": "Bi", "count": 3, "mean_charge": 0.88, "in_the_perfect_crystal": 0.75}]}}}, "second_code": {"method": "Our DFT code repeated the stable states in r²SCAN+rVV10 as single points on VASP's structures and spins, with its own PAW files and its own energies of the elements. It then searched each for a lower electronic state, with the spin free and the atoms held. The structures, the band edges, any change in a larger supercell and any hydrogen-like estimate are taken from the first calculation, so those aren't checked.", "formation_energy_from_the_elements_in_mid_gap": {"VASP_eV": 0.0, "dft_eV": -0.01}, "search_by_charge": {"0": "It found no state more than 0.05 eV lower."}}}, "HSE06": {"method": {"name": "HSE06 supercell at one k-point, with the atoms relaxed from where r²SCAN+rVV10 left them after a search in PBEsol, and corrected for its size, with r²SCAN+rVV10's changes of energy in a larger supercell of 120 atoms at four k-points", "program": "Our DFT code, after the semilocal runs in VASP 6.6.1, with our own scripts for the search, the relaxations and the size correction", "known_error": "As it's run here, against 18 measured levels of s and p elements on a site (13 in Si or Ge), this method was 0.08 eV off on average, or 9% of the gap (36% at worst), and mostly too high, where guessing mid-gap is 32% off. That passed our mark. For impurities of all sorts it missed our pass mark in Ge, since it lacked over a fifth of the levels and it often mistook the change from one guest to another: 30 levels were 24% of the gap off on average, and mostly too high. The tests of the method as it's run here weren't blind: the calculation, and our rules for which values count, were refined after results on those cases had been seen, though nothing was fitted to them."}, "values": {"host_band_gap_eV": 0.72, "stable_charges": [0], "transition_levels": []}}, "DD-RSH-CAM": {"method": {"name": "DD-RSH-CAM supercell at one k-point, with the atoms relaxed from where r²SCAN+rVV10 left them after a search in PBEsol, and corrected for its size, with r²SCAN+rVV10's changes of energy in a larger supercell of 120 atoms at four k-points", "program": "Our DFT code, after the semilocal runs in VASP 6.6.1, with our own scripts for the search, the relaxations and the size correction", "known_error": "As it's run here, against 16 measured levels of s and p elements on a site (13 in Si or Ge), this method was 0.10 eV off on average, or 10% of the gap (42% at worst), and mostly too high, where guessing mid-gap is 31% off. That passed our mark. It gave no value for 2 more. For impurities of all sorts it missed our pass mark in Ge, since it lacked over a fifth of the levels and it often mistook the change from one guest to another: 30 levels were 23% of the gap off on average, and mostly too high. The tests of the method as it's run here weren't blind: the calculation, and our rules for which values count, were refined after results on those cases had been seen, though nothing was fitted to them."}, "values": {"host_band_gap_eV": 0.56, "stable_charges": [0], "transition_levels": []}}}, "agreement": "The functionals r²SCAN+rVV10, HSE06 and DD-RSH-CAM agree that this defect stays neutral, with no donor or acceptor level. These results aren't independent: the hybrids start from r²SCAN+rVV10's structures and spins, or from each other's, and try no other charge, and r²SCAN+rVV10 takes HSE06's band edges.", "formation_energy_from_the_elements_in_mid_gap": {"about": "The guest comes from its element at 0 K, and any atom that it replaces returns to its own, so no compound limits their chemical potentials. The Fermi level is in the middle of HSE06's gap, and each method has its own lowest charge there. The elements have r²SCAN's structures and magnetic orders in each method, but for weak moments and moves worth under 0.05 eV, and any change that r²SCAN found in a larger supercell is added in each. Unless it's noted otherwise, the r²SCAN and rev-vdW-DF2 values are VASP's, shifted by our DFT code's difference from it on single points in r²SCAN. The HSE06 value comes from the same code and supercells as its levels, with no dispersion forces. The rev-vdW-DF2 value comes from single points in VASP on r²SCAN's structures and spins, at each charge within 0.5 eV of the lowest in r²SCAN. HSE06's and rev-vdW-DF2's formation energies haven't been checked against measurements.", "r²SCAN+rVV10": {"program": "VASP, shifted towards our DFT code", "charge": 0, "energy_eV": -0.01}, "HSE06": {"program": "our DFT code", "charge": 0, "energy_eV": 0.04, "by_charge_with_fermi_level_at_valence_band_top_eV": {"0": 0.04}}, "rev-vdW-DF2": {"program": "VASP, shifted towards our DFT code", "charge": 0, "energy_eV": -0.06}, "agreement": {"on_the_sign": "too near zero to tell", "spread_eV": 0.1}}, "explaining_quantities": {"about": "These are for the first supercell, and the charges that came out stable, except those whose energy is only an estimate. Each functional relaxes from the last one's structure, and stops once it's predicted to gain under 8 meV more (16 in r²SCAN, after its first step), so distances may be a few hundredths of an Å off its own minimum, or still the last one's. One k-point can split bonds that should be equal, by as much as 6% for a soft centre in a narrow gap, and so a splitting of that size doesn't show a real distortion. A guest's move off its site may be false too. Orbitals are Kohn–Sham ones at the supercell's one k-point, which misses the band edges, and count from that functional's own valence-band top with no correction for the cell's charge, so they aren't transition levels. The nearest atoms needn't all be bonded.", "host_band_edges_on_r²SCAN+rVV10's_structure_with_the_mean_potentials_aligned": {"r²SCAN+rVV10": {"valence_band_top_eV": 0.0, "conduction_band_bottom_eV": 0.53}, "HSE06": {"valence_band_top_eV": -0.16, "conduction_band_bottom_eV": 0.54}}, "host_static_permittivity_in_r²SCAN_principal_values": [25.4, 127.7, 127.7], "r²SCAN+rVV10": {"moments_and_shares": "within VASP's atomic spheres", "nearest_atoms_of_the_replaced_atom_Å": {"Bi": [3.07, 3.07, 3.08]}, "by_charge": {"0": {"nearest_atoms_Å": {"Bi": [2.75, 2.76, 2.78]}, "guest_off_its_site_Å": 0.48, "largest_move_of_a_host_atom_Å": 0.1, "the_cell's_moment_μB": 0, "highest_filled_orbital": {"eV": -0.39, "percent_on_the_guest": 0}, "lowest_empty_orbital": {"eV": 0.94, "percent_on_the_guest": 2}}}}, "HSE06": {"moments_and_shares": "Hirshfeld's and Voronoi's, in our DFT code", "nearest_atoms_of_the_replaced_atom_Å": {"Bi": [3.06, 3.06, 3.06]}, "by_charge": {"0": {"nearest_atoms_Å": {"Bi": [2.74, 2.74, 2.76]}, "guest_off_its_site_Å": 0.5, "largest_move_of_a_host_atom_Å": 0.1, "the_cell's_moment_μB": 0, "highest_filled_orbital": {"eV": -0.37, "percent_on_the_guest": 0}, "lowest_empty_orbital": {"eV": 1.18, "percent_on_the_guest": 2}}}}, "DD-RSH-CAM": {"moments_and_shares": "Hirshfeld's and Voronoi's, in our DFT code", "nearest_atoms_of_the_replaced_atom_Å": {"Bi": [3.07, 3.07, 3.07]}, "by_charge": {"0": {"nearest_atoms_Å": {"Bi": [2.74, 2.74, 2.77]}, "guest_off_its_site_Å": 0.51, "largest_move_of_a_host_atom_Å": 0.1, "the_cell's_moment_μB": 0, "highest_filled_orbital": {"eV": -0.41, "percent_on_the_guest": 0}, "lowest_empty_orbital": {"eV": 1.03, "percent_on_the_guest": 3}}}}}, "structure": {"host": {"relaxed_in": "r²SCAN+rVV10", "relaxed_by": "our DFT code", "cell": {"a": 8.738, "c": 31.27}, "sites": [["Bi", "18h", 0.1658, 0.8342, 0.7317], ["Sb", "6c", 0, 0, 0.3973], ["Te", "3a", 0, 0, 0], ["Te", "6c", 0, 0, 0.2124], ["Te", "9e", 0.5, 0, 0], ["Te", "18h", 0.162, 0.838, 0.5479]], "starting_structure": "an ordered model of a disordered alloy, made by putting other elements into a structure from the Materials Project or the Crystallography Open Database and relaxing it with the learned potential PET-OMat"}, "defect_in_r²SCAN+rVV10": {"supercell_vectors_Å": [[-4.369, -2.523, -10.423], [8.738, 5.045, -10.423], [0.0, -15.135, 0.0]], "the_16_nearest_atoms_from_the_guest_by_charge_Å": {"0": [["Bi", 0.0, -2.41, 1.33], ["Bi", -2.09, 1.21, 1.33], ["Bi", 2.11, 1.22, 1.34], ["Te", 0.02, 2.57, -3.33], ["Te", -2.22, -1.28, -3.33], ["Te", 2.23, -1.27, -3.33], ["Te", 2.2, -1.27, 3.37], ["Te", 0.0, 2.54, 3.37], ["Te", -2.2, -1.27, 3.37], ["Te", -2.1, 3.78, -0.41], ["Te", 2.22, -3.71, -0.41], ["Te", -2.22, -3.71, -0.41], ["Te", -4.32, -0.07, -0.41], ["Te", 2.11, 3.78, -0.41], ["Te", 4.33, -0.06, -0.41], ["Sb", -4.36, -2.52, 1.29]]}}}, "notes": {"on all the methods": ["Charges from +2 to −2 were calculated, in a supercell of 60 atoms whose images lie 11.6 Å apart. There, at one mean-value k-point, away from Γ, VASP relaxed 87 defect structures with PBEsol, and then, with r²SCAN+rVV10, the best at each charge that the defect held. A relaxation stops, often at its first step in the second functional, once it is predicted to gain under 4 meV more in the first or 8 meV in the second (16 after its first step), and that gain is counted. One that runs out of steps may have up to 50 meV left. The size correction (after Kumagai and Oba) uses a static permittivity of 25 to 128 by axis. Of the structures in PBEsol, 4 began from random distortions on the reported site, at a charge of 0. Where PBEsol left other forms near the best there, the lowest few were relaxed in r²SCAN+rVV10 too. That stage found no clearly lower state that is counted. Each of three sites of Te had its own search through the charges. The numbers here are for the site Te2, on which the defect costs least in r²SCAN+rVV10, to within 0.1 eV, in mid-gap. Of the four sites that Te has, only three were calculated.", "The levels on the other sites are only for information, and are from r²SCAN+rVV10's energies in the first supercell, counted from HSE06's valence-band top. On Te1 it costs 0.04 eV less in mid-gap, and has no level in the gap. On Te3 it costs 0.03 eV more in mid-gap, and has no level in the gap.", "An electron that might trap itself beside it wasn't sought.", "Only the nearest neighbours are listed, so longer bonds may be left out.", "An element's sites are numbered in the order in which the structure lists them.", "Every value leaves out spin–orbit coupling, which in r²SCAN+rVV10 narrows the host's gap by 0.46 eV (84%).", "The host was relaxed with its symmetry kept. On a coarser k-mesh that both codes took, VASP's gap with the supercell's PAW files differs from our DFT code's in HSE06 by −0.063 eV (−9.0%), and in DD-RSH-CAM by −0.051 eV (−9.0%). The conduction-band bottom is set by our DFT code's gap, so depths below it from VASP's cells would change by as much against VASP's own.", "DD-RSH-CAM's share of exact exchange comes from the electronic permittivity in r²SCAN, and wasn't made self-consistent. Fitted to the screening in the random-phase approximation on r²SCAN's bands, its inverse range is 1.16 Å⁻¹.", "Spin–orbit coupling closes the host's gap in r²SCAN, or nearly does, and may invert its bands, so that gap's change may understate how far the edges move.", "The search can still miss a lower structure. In 91 settled defects of a random sample, twelve further random starting structures at each charge that they held lowered the least energy at some Fermi level by over 0.1 eV in 11, in r²SCAN's first supercell. The median of those falls was 0.4 eV (17% of the gap), and the largest 1.9 eV. Counting unstable charges too, 27 of 424 states fell by over 0.1 eV. This record's values include no such further random structures.", "To scale any error here, 0.1 eV is 14% of this crystal's gap in HSE06. The tests and other runs of ours that the methods' notes cite mostly used earlier builds of the programs."], "on r²SCAN+rVV10": ["Aligned by the mean electrostatic potential, HSE06's valence-band top lies 0.16 eV below r²SCAN+rVV10's, and its conduction-band bottom level with r²SCAN+rVV10's, whose gap is 0.53 eV with the supercell's settings. Unless it is said below, a deep level stays put while those edges move, so its depth changes by that edge's shift.", "With r²SCAN+rVV10, VASP also relaxed the states that are stable or nearly so in a larger supercell, of 120 atoms whose images lie 16.9 Å apart, and corrected them likewise. That changed their energies by −0.07 eV at 0. In that cell they and the perfect crystal were last relaxed with four k-points in place of one, which by itself changed their energies by up to 0.05 eV. The results include those changes, while the structures are the first cell's. Any other charge takes the change of the nearest one that was repeated. Counting from the valence-band top, the first cell alone gave no level in the gap.", "The defect is neutral at every Fermi level, with no level in the gap.", "At a charge of 0, it has 3 Bi at 2.76 Å, where Te had 3 Bi at 3.06 Å, and lies 0.5 Å off the site.", "These energies put the crystal 1 meV per atom above its competing phases of other formulas, which is within the functional's error, so it is taken as level with them, which narrows the chemical potentials' range or fixes them.", "With the Fermi level at the valence-band top, the formation energy is 1.72 eV at a charge of +2. By these runs that charge is never stable, and in a larger cell the defect may not keep it.", "The chemical potentials rest on energies at 0 K in r²SCAN+rVV10, by our DFT code, of the elements, the host and any competing phases, each relaxed within its symmetry and searched for lower magnetic states in small cells. Those phases were picked from lists of known and predicted crystals by earlier calculations and learned potentials' estimates, so one may have been missed. Unmeasured cells that seem to be only the host with a little of the guest weren't counted.", "The formation energy depends only on the difference between the two chemical potentials, and other pairs may give the same."], "on HSE06": ["Our DFT code then relaxed the perfect cell and two of the defect's structures in HSE06, on the same lattice but without dispersion forces. The perfect cell's atoms moved by up to 0.04 Å, which gained 0.05 eV, and the defect's structures were given the same moves beforehand. The valence-band top and the gap of 0.72 eV are HSE06's by our DFT code for the crystal's own cell, whose atoms were relaxed likewise, but on a k-mesh and with its symmetry kept. That widened the gap by 0.02 eV.", "At each structure's end our DFT code searched for a lower electronic state, with the net spin free. The atoms were held in that search, so it can miss a state that is lower only once they have moved. For the states that count it found none more than 0.03 eV lower.", "With r²SCAN+rVV10, VASP also relaxed the states that are stable or nearly so in a larger supercell, of 120 atoms whose images lie 16.9 Å apart, and corrected them likewise. That changed their energies by −0.07 eV at 0. In that cell they and the perfect crystal were last relaxed with four k-points in place of one, which by itself changed their energies by up to 0.05 eV. HSE06 wasn't run in that cell, and its energies at those charges are given the same changes. Any other charge takes the change of the nearest one that was repeated.", "The defect is neutral at every Fermi level, with no level found in the gap. No positive state was found to be stable in the gap. No negative state was found to be stable in the gap.", "Counting from the valence-band top, the study from r²SCAN+rVV10's energies, in HSE06's gap of 0.70 eV on r²SCAN's structure, has no level in the gap.", "At a charge of 0, it has 3 Bi at 2.75 Å, where Te had 3 Bi at 3.04 Å, and lies 0.5 Å off the site.", "The defect's own relaxation in HSE06 gained 0.03 eV at +2 and 0.01 eV at 0."], "on DD-RSH-CAM": ["Our DFT code then relaxed the perfect cell and two of the defect's structures in DD-RSH-CAM, on the same lattice but without dispersion forces. The perfect cell's atoms moved by up to 0.02 Å, which gained 0.01 eV, and the defect's structures were given the same moves beforehand. The valence-band top and the gap of 0.56 eV are DD-RSH-CAM's by our DFT code for the crystal's own cell, whose atoms were relaxed likewise, but on a k-mesh and with its symmetry kept. That hardly changed the gap. DD-RSH-CAM's share of exact exchange falls from 100% at short range to 4% at long range, which is the inverse of the crystal's electronic permittivity, and is half way between at 0.4 Å.", "At each structure's end our DFT code searched for a lower electronic state, with the net spin free. The atoms were held in that search, so it can miss a state that is lower only once they have moved. For the states that count it found none more than 0.03 eV lower.", "With r²SCAN+rVV10, VASP also relaxed the states that are stable or nearly so in a larger supercell, of 120 atoms whose images lie 16.9 Å apart, and corrected them likewise. That changed their energies by −0.07 eV at 0. In that cell they and the perfect crystal were last relaxed with four k-points in place of one, which by itself changed their energies by up to 0.05 eV. DD-RSH-CAM wasn't run in that cell, and its energies at those charges are given the same changes. Any other charge takes the change of the nearest one that was repeated.", "The defect is neutral at every Fermi level, with no level found in the gap. No positive state was found to be stable in the gap. No negative state was found to be stable in the gap.", "Counting from the valence-band top, the study from r²SCAN+rVV10's energies, in HSE06's gap of 0.7 eV, has no level in the gap.", "At a charge of 0, it has 3 Bi at 2.75 Å, where Te had 3 Bi at 3.05 Å, and lies 0.5 Å off the site.", "The defect's own relaxation in DD-RSH-CAM gained 0.01 eV at +2 and 0.01 eV at 0."]}, "run_times": ["HSE06 single point, with a search for lower states, in our DFT code (60 atoms): 19 s on one H200.", "HSE06 relaxation, with a search for lower states, in our DFT code (60 atoms): 14 s on one H100.", "HSE06 band edges of the host in our DFT code (20 atoms): 23 s on 16 vCPUs (AMD EPYC).", "HSE06 relaxation of the host's own cell in our DFT code (20 atoms): 63 s on 8 vCPUs (AMD EPYC).", "HSE06 band edges of the host in our DFT code (20 atoms): 155 s on 8 vCPUs (Intel Xeon).", "HSE06 relaxation, with a search for lower states, in our DFT code, 2 runs (60 atoms): 349 to 996 s each on 8 vCPUs (AMD EPYC, Intel Xeon).", "DD-RSH-CAM single point, with a search for lower states, in our DFT code (60 atoms): 322 s on 8 vCPUs (AMD EPYC).", "DD-RSH-CAM relaxation, with a search for lower states, in our DFT code, 3 runs (60 atoms): 309 to 1,151 s each on 8 vCPUs (AMD EPYC, Intel Xeon).", "DD-RSH-CAM band edges of the host in our DFT code (20 atoms): 44 s on 16 vCPUs (AMD EPYC).", "DD-RSH-CAM relaxation of the host's own cell in our DFT code (20 atoms): 223 s on 8 vCPUs (Intel Xeon).", "DD-RSH-CAM band edges of the host in our DFT code (20 atoms): 134 s on 8 vCPUs (Intel Xeon).", "HSE06 single point of a reference in our DFT code, 2 runs (3 to 32 atoms): 22 to 44 s each on 8 vCPUs (AMD EPYC).", "r²SCAN+rVV10 single point, with a search for lower states, in our DFT code, 2 runs (60 atoms): 46 to 145 s each on 8 vCPUs (AMD EPYC, Intel Xeon).", "r²SCAN+rVV10 single point of a reference in our DFT code, 2 runs (3 to 32 atoms): 5 s each on 8 vCPUs (AMD EPYC)."]}